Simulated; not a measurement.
{"formula": "BaY2NiO5", "space_group": "Immm", "property": "surface energy and band edges", "of": {"face": "(0 1 1)", "termination": "half a plane of Ba, with O at 0.57 Å beneath it as cut"}, "method": {"name": "r²SCAN+U (U = 2.4 eV on Ni) on a slab, with HSE06 for the band edges that are marked so", "program": "dft", "known_error": "Magnets with a gap are untested, and on ten faces of other crystals ionisation energies were on average 0.8 eV too low in r²SCAN and 0.4 eV off in HSE06, and up to 1.7 and 1.1 too low. No slab in those tests had a U."}, "notes": ["The slab was started in the crystal's magnetic order, and no other was tried at the face.", "The moments are sizes, for each element's outermost atoms, however deep those lie. Each is within a sphere whose radius is about 0.4 of its atom's shortest bond, so a change in that bond at the face changes the value by that alone.", "The cut leaves half of one plane on each side, and a face that ends in a whole plane can have very different values.", "The cut breaks 20.8 Ba–O (2.88 to 2.94 Å) and 8.3 Y–O (2.25 Å) bonds per nm², for the two new faces together.", "With a U, the d or f electrons at a face may have several states, and no other was sought.", "The slab is bare and stoichiometric. A learned potential (PET-OMat) chose its cut and starting positions, from which r²SCAN+U relaxed it, with its middle held. A reconstruction may have been missed.", "The remaining notes are on the crystal's structure and ground state.", "A real form can lie above another if it is made at high pressure or temperature. DFT can also misrank two forms, as r²SCAN puts rutile above anatase, and hcp Co above bcc.", "In our tests on oxides of divalent Mn or Ni, the gap in r²SCAN with a U was mostly too narrow, by up to 1.8 eV.", "r²SCAN+U can choose the wrong magnetic order, or give one to a crystal that really has none."], "caution": "Some of these results are doubtful; see the notes after them.", "structure": {"cell": {"a": 3.772, "b": 5.761, "c": 11.346}, "sites": [["Ba", "2a", 0, 0, 0], ["Y", "4j", 0.5, 0, 0.297], ["Ni", "2c", 0.5, 0.5, 0], ["O", "2d", 0.5, 0, 0.5], ["O", "8l", 0, 0.2404, 0.3508]], "relaxed_in": "r²SCAN+U (U = 2.4 eV on Ni)", "starting_structure": "a measured one from the Crystallography Open Database", "slab": {"atoms": 54, "thickness_A": 15.4, "surface_cell": {"a": 6.64, "b": 7.54, "gamma": 106.5}}}, "values": {"surface_energy_J_per_m2": 1.18, "ionisation_energy_eV": 3.0, "electron_affinity_eV": 0.29, "ionisation_energy_hse06_eV": 3.58, "electron_affinity_hse06_eV": -0.08, "tensile_surface_stress_averaged_over_directions_N_per_m": 1.5, "outer_atoms_move_out_from_slab_middle_A": {"Ba": -0.22}, "moment_within_spheres_of_topmost_atoms_μB": {"Ni": 1.59}, "their_moment_within_spheres_in_the_crystal_μB": {"Ni": 1.61}}, "ground_state": {"method": "r²SCAN+U", "program": "dft", "energy_above_hull_meV_per_atom": 9, "magnetic_order": "antiferromagnetic"}, "notes_on_the_results": {"notes": ["The surface stress isn't converged with thickness: a thinner slab gives 1.1 N/m.", "The remaining notes are on the crystal's structure and ground state.", "The crystal lies 9 meV per atom above another structure of this formula, one built by analogy with a form of BaY₂CoO₅, in space group Pnma."]}, "run_times": {"this_property": ["The learned potential PET-OMat, first guess at the structure, which DFT may not use (18 atoms): 11 s on 4 vCPUs (AMD EPYC).", "The learned potential PET-OMat, screening and relaxations of candidate slabs, 5 runs: from 8 s (at most 96 atoms) to 5.6 min (at most 96 atoms, 11 faces) on 16 vCPUs, summing to 13 min.", "r²SCAN+U relaxation in a fixed cell, 6 runs (spin-polarised, cell with vacuum): from 47 s (36 atoms, 9 k-points, 6 steps) to 2.9 min (162 atoms, 3 k-points, 7 steps) on 16 vCPUs (AMD EPYC), summing to 10 min.", "r²SCAN+U single point, 11 runs (spin-polarised): from 19 s (36 atoms, 4 k-points, cell with vacuum) to 2.6 min (162 atoms, 4 k-points, cell with vacuum) on 16 vCPUs (AMD EPYC), summing to 9.6 min.", "r²SCAN+U single point (18 atoms, 60 k-points, spin-polarised): 32 s on 4 vCPUs (AMD EPYC).", "r²SCAN+U single point with band energies, 3 runs (spin-polarised, cell with vacuum): from 1.9 min (54 atoms, 12 k-points, bands at 20 k-points) to 7.0 min (162 atoms, 4 k-points, bands at 13 k-points) on 16 vCPUs, summing to 13 min.", "r²SCAN+U single point with band energies (18 atoms, 30 k-points, bands at 1 k-point, spin-polarised): 17 s on 4 vCPUs (AMD EPYC).", "HSE06 single point with band energies (18 atoms, 30 k-points, bands at 2 k-points, spin-polarised): 33 s on 16 vCPUs (AMD EPYC).", "HSE06 single point, 3 runs (spin-polarised, cell with vacuum): from 99 s (36 atoms, 4 k-points) to 10 min (108 atoms, 3 k-points) on 16 vCPUs (AMD EPYC), summing to 17 min.", "Together these used 17 vCPU-hours.", "These runs were for 3 cuts of its faces together."]}}